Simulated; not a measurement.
{"formula": "Ag2MnGeS4", "space_group": "I-4", "property": "surface energy and band edges", "of": {"face": "(1 1 0)", "termination": "half a plane of AgMn, with S at 0.21 Å beneath it as cut"}, "method": {"name": "r²SCAN on a slab, with HSE06 for the band edges that are marked so", "program": "dft", "known_error": "Magnets with a gap are untested, and on ten faces of other crystals ionisation energies were on average 0.8 eV too low in r²SCAN and 0.4 eV off in HSE06, and up to 1.7 and 1.1 too low."}, "notes": ["The slab was started in the crystal's magnetic order, and no other was tried at the face.", "The band edges are the crystal's own, and leave out the face's states in the gap.", "The moments are sizes, for each element's outermost atoms, however deep those lie. Each is within a sphere whose radius is about 0.4 of its atom's shortest bond, so a change in that bond at the face changes the value by that alone.", "The cut leaves half of one plane on each side, and a face that ends in a whole plane can have very different values.", "The cut breaks 9.2 Ag–S (2.54 to 2.58 Å) and 4.6 Mn–S (2.41 Å) bonds per nm², for the two new faces together.", "The slab's atoms weren't shaken in DFT, so any distortion that orders the orbitals at the face may have been missed. In our tests with a U on six faces whose ions have a choice of orbitals, shaking lowered two surface energies, by 12 and 23%.", "The slab is bare and stoichiometric. A learned potential (PET-OMat) chose its cut and starting positions, from which r²SCAN relaxed it, with its middle held. A reconstruction may have been missed.", "The remaining notes are on the crystal's structure and ground state.", "r²SCAN can choose the wrong magnetic order, or give one to a crystal that really has none."], "caution": "Some of these results are doubtful; see the notes after them.", "values": {"surface_energy_J_per_m2": 0.59, "ionisation_energy_eV": 6.34, "electron_affinity_eV": 4.78, "ionisation_energy_hse06_eV": 6.88, "electron_affinity_hse06_eV": 4.56, "gap_at_face_eV": 1.45, "filled_surface_states_above_valence_top_eV": 0.12, "tensile_surface_stress_averaged_over_directions_N_per_m": 0.4, "outer_atoms_move_out_from_slab_middle_A": {"Ag": -0.94, "Mn": -1.52}, "moment_within_spheres_of_topmost_atoms_μB": {"Mn": 4.15}, "their_moment_within_spheres_in_the_crystal_μB": {"Mn": 4.17}}, "structure": {"cell": {"a": 5.735, "c": 10.742}, "sites": [["Ag", "2a", 0, 0, 0], ["Ag", "2c", 0, 0.5, 0.25], ["Mn", "2b", 0, 0, 0.5], ["Ge", "2d", 0, 0.5, 0.75], ["S", "8g", 0.2147, 0.2654, 0.6301]], "relaxed_in": "r²SCAN", "starting_structure": "a calculated one, made by putting other elements into a structure from the Materials Project or the Crystallography Open Database and relaxing it with the learned potential PET-OMat", "slab": {"atoms": 80, "thickness_A": 20.3, "surface_cell": {"a": 8.11, "b": 10.74, "gamma": 90.0}}}, "ground_state": {"method": "r²SCAN", "program": "dft", "energy_above_hull_meV_per_atom": 0, "magnetic_order": "antiferromagnetic"}, "notes_on_the_results": {"notes": ["Relaxing moves Mn atoms by up to 1.9 Å, so the values are of a face that has rearranged, and may no longer end as it was cut.", "Another cut of this face, which the learned potential puts about as low or lower, wasn't calculated to the end or failed a check.", "The remaining notes are on the crystal's structure and ground state.", "Without a U, the gap in r²SCAN of a compound with moments on an open d shell can be several times too narrow."]}, "run_times": {"this_property": ["The learned potential PET-OMat, first guess at the structure, which DFT may not use (16 atoms): 9 s on 4 vCPUs (AMD EPYC).", "The learned potential PET-OMat, screening and relaxations of candidate slabs, 6 runs: from 61 s (at most 96 atoms, 1 face) to 8.6 min (at most 96 atoms, 13 faces) on 16 vCPUs, summing to 16 min.", "r²SCAN single point, 21 runs (spin-polarised): from 34 s (32 atoms, 16 k-points, cell with vacuum) to 31 min (96 atoms, 35 k-points, cell with vacuum) on 16 vCPUs, summing to 2.0 h.", "r²SCAN single point, 6 runs (16 atoms, spin-polarised): from 21 s (36 k-points) to 55 s (108 k-points) on 4 vCPUs, summing to 3.6 min.", "r²SCAN single point (48 atoms, 12 k-points, spin-polarised, cell with vacuum): 5 s on one H100 GPU.", "r²SCAN single point, 2 runs (128 atoms, 25 k-points, spin-polarised, cell with vacuum): 20 to 22 min each on 32 vCPUs (Intel Xeon).", "r²SCAN relaxation in a fixed cell, 4 runs (spin-polarised, cell with vacuum): from 60 s (48 atoms, 4 k-points, 9 steps) to 5.3 min (80 atoms, 9 k-points, 6 steps) on 16 vCPUs, summing to 10 min.", "r²SCAN single point with band energies, 2 runs (80 atoms, bands at 17 k-points, spin-polarised, cell with vacuum): 5.6 min (6 k-points) and 7.9 min (12 k-points) on 16 vCPUs (AMD EPYC).", "r²SCAN single point with band energies (16 atoms, 18 k-points, bands at 1 k-point, spin-polarised): 18 s on 4 vCPUs (AMD EPYC).", "HSE06 single point with band energies (16 atoms, 18 k-points, bands at 4 k-points, spin-polarised): 68 s on 16 vCPUs (Intel Xeon).", "HSE06 single point, 2 runs (48 atoms, 4 k-points, spin-polarised, cell with vacuum): 3.5 to 7.8 min each on 16 vCPUs.", "Together these used 69 vCPU-hours and 5 s of an H100.", "These runs were for 9 cuts of its faces together."]}}